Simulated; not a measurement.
{"formula": "Ca2BiIrO8", "space_group": "Cmmm", "property": "Seebeck coefficient against doping and temperature", "of": {"carriers": "electrons"}, "method": {"name": "Boltzmann equation at a constant relaxation time, on r²SCAN's bands with spin–orbit coupling", "program": "The DFT code and BoltzTraP2 26.3.1", "known_error": "In our tests on 18 doped crystals with gaps under 1 eV in r²SCAN, it missed 76 measured coefficients by 24 μV/K in the median, and nine in ten by under 100."}, "notes": ["BoltzTraP2 interpolated the bands from 141 k-points that symmetry leaves distinct, and misses further points near the edges by about 1 meV.", "The undoped values hang on the gap, and the coefficient above all on the assumption that electrons and holes have the same relaxation time. At 300 K they hold only for a perfect crystal, since a real one's defects can outnumber so few carriers.", "Each mass is that of one parabolic band with as many electrons and the same conductivity or Seebeck coefficient. Those are of the electrons alone, and count the undoped crystal's own among them.", "The values without an axis are for grains of all orientations side by side.", "While one sign of carrier conducts, the coefficient depends on how the relaxation time changes with energy, and not on its length. The second set of values has scattering in proportion to the density of states, which in doped crystals missed measurements by more, nearly always falling short, and sometimes had the wrong sign.", "Doping only moves the Fermi level in the static crystal's bands, which is crude at 10²¹ per cm³. Phonon drag and polarons are left out, and whether the crystal can be so doped or so heated isn't calculated."], "caution": "Some of these results are doubtful; see the notes after them.", "structure": {"cell": {"a": 7.019, "b": 7.233, "c": 6.576}, "sites": [["Ca", "4k", 0, 0, 0.2511], ["Bi", "2b", 0.5, 0, 0], ["Ir", "2c", 0.5, 0, 0.5], ["O", "4g", 0.2117, 0, 0], ["O", "4h", 0.2445, 0, 0.5], ["O", "8n", 0, 0.3232, 0.2778]], "relaxed_in": "r²SCAN", "starting_structure": "a calculated one from the Alexandria database"}, "values": {"net_doping_per_cm3": [1e+18, 1e+19, 1e+20, 1e+21], "seebeck_coefficient_microvolt_per_K": {"300 K": [-725, -541, -346, -164], "600 K": [238, 116, -334, -193], "900 K": [204, 197, 95, -174]}, "seebeck_coefficient_with_scattering_by_density_of_states_microvolt_per_K": {"300 K": [-601, -418, -227, -83], "600 K": [349, 272, -236, -153], "900 K": [271, 268, 216, -124]}, "seebeck_coefficient_by_axis_microvolt_per_K": {"a": {"300 K": [-714, -541, -348, -173], "600 K": [335, 243, -306, -205], "900 K": [253, 249, 172, -169]}, "b": {"300 K": [-709, -514, -320, -140], "600 K": [-197, -295, -361, -172], "900 K": [-79, -91, -183, -180]}, "c": {"300 K": [-747, -566, -370, -176], "600 K": [254, 134, -337, -199], "900 K": [216, 208, 108, -175]}}, "conductivity_over_relaxation_time_1e18_per_ohm_m_s": {"300 K": [0.006, 0.059, 0.58, 5.1], "600 K": [0.2, 0.18, 0.39, 3.3], "900 K": [1.2, 1.2, 1.0, 2.5]}, "conductivity_over_relaxation_time_by_axis_1e18_per_ohm_m_s": {"a": {"300 K": [0.005, 0.049, 0.48, 4.1], "600 K": [0.27, 0.23, 0.36, 3.0], "900 K": [1.7, 1.6, 1.3, 2.4]}, "b": {"300 K": [0.0064, 0.063, 0.61, 4.8], "600 K": [0.07, 0.081, 0.32, 2.7], "900 K": [0.36, 0.36, 0.43, 1.9]}, "c": {"300 K": [0.0067, 0.066, 0.66, 6.3], "600 K": [0.27, 0.24, 0.49, 4.3], "900 K": [1.7, 1.6, 1.4, 3.3]}}, "undoped_seebeck_coefficient_microvolt_per_K": {"300 K": 283, "600 K": 249, "900 K": 205}, "undoped_seebeck_coefficient_with_scattering_by_density_of_states_microvolt_per_K": {"300 K": 343, "600 K": 354, "900 K": 271}, "undoped_seebeck_coefficient_by_axis_microvolt_per_K": {"a": {"300 K": 506, "600 K": 342, "900 K": 254}, "b": {"300 K": -455, "600 K": -184, "900 K": -78}, "c": {"300 K": 352, "600 K": 264, "900 K": 216}}, "undoped_conductivity_over_relaxation_time_1e18_per_ohm_m_s": {"300 K": 0.0011, "600 K": 0.21, "900 K": 1.2}, "undoped_conductivity_over_relaxation_time_by_axis_1e18_per_ohm_m_s": {"a": {"300 K": 0.0013, "600 K": 0.28, "900 K": 1.7}, "b": {"300 K": 0.00053, "600 K": 0.069, "900 K": 0.36}, "c": {"300 K": 0.0013, "600 K": 0.27, "900 K": 1.7}}, "undoped_carriers_of_each_sign_per_cm3": {"300 K": 6e+16, "600 K": 1.4e+19, "900 K": 1e+20}, "fermi_level_above_the_conduction_band_bottom_eV": {"300 K": [-0.15, -0.09, -0.03, 0.04], "600 K": [-0.23, -0.22, -0.13, -0.01], "900 K": [-0.25, -0.24, -0.21, -0.06]}, "conductivity_mass_in_electron_masses": {"300 K": [4.7, 4.7, 4.8, 5.6], "600 K": [7.7, 7.7, 7.8, 8.5], "900 K": [11, 11, 11, 12]}, "seebeck_mass_in_electron_masses": {"300 K": [6.7, 6.7, 6.8, 7.0], "600 K": [5.0, 5.0, 5.0, 4.6], "900 K": [3.7, 3.7, 3.6, 3.3]}, "highest_power_factor_over_relaxation_time_1e10_W_per_m_K2_s": {"300 K": 14, "600 K": 12, "900 K": 7.6}, "doping_at_that_power_factor_per_cm3": {"300 K": 9e+20, "600 K": 1e+21, "900 K": 1e+21}, "seebeck_coefficient_at_that_power_factor_microvolt_per_K": {"300 K": -173, "600 K": -197, "900 K": -174}, "gap_of_these_bands_eV": 0.44}, "ground_state": {"method": "r²SCAN", "program": "dft", "energy_above_hull_meV_per_atom": 89, "magnetic_order": "none"}, "notes_on_the_results": {"notes": ["The undoped crystal's own electrons and holes change the coefficient by 10 μV/K or more up to 10¹⁸ per cm³ at 300 K, up to 10²⁰ at 600 K and up to 10²¹ at 900 K, and the second set's often at heavier doping and lower temperature too. Those values, of which some even have their sign reversed, hang on the gap, and on giving electrons and holes the same relaxation time. r²SCAN usually makes a gap too narrow. HSE06 gives these bands a gap of 1.25 eV.", "The bands have a gap of 0.44 eV, against a gap of 0.43 eV without spin–orbit coupling.", "Within 0.3 eV of their bottom, the conduction bands have minima at the zone-boundary point k = (0, 0, 0.5) (one valley) and at the zone-boundary point k = (0, 1, 0.5) (one valley, 0.04 eV higher). Here k is in the reciprocal axes of the conventional cell. Valleys with a barrier of under 15 meV between them count as one.", "The highest power factor is sought among the dopings of 10¹⁷ to 10²¹ per cm³ that give the coefficient the carriers' own sign, and leave the Fermi level within 0.5 eV of the gap. At 900 K it is still rising at one of those limits.", "The remaining notes are on the crystal's structure and ground state.", "In r²SCAN, a gap as narrow as this crystal's is often half the real one, or less."]}, "run_times": {"this_property": ["r²SCAN+SOC single point with band energies, 2 runs (12 atoms, 96 k-points): 26 s (bands at 50 k-points) and 37 s (bands at 131 k-points) on 16 vCPUs (Intel Xeon).", "BoltzTraP2, band interpolation and Boltzmann transport (12 atoms, 10 bands, 141 irreducible k-points): 2 s on 4 vCPUs (AMD EPYC).", "BoltzTraP2, band interpolation and search for valleys (12 atoms, 10 bands, 141 irreducible k-points): 1 s on 4 vCPUs (AMD EPYC).", "Together these used 17 vCPU-minutes."]}}